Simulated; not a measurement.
{"material": "amorphous Si₈₂B₁₃Al₅ oxynitride with 56% N", "family": "silicate glasses and oxynitrides", "design": {"base": "Si", "second": "B", "second_percent": 13, "third": "Al", "third_percent": 5, "fourth": null, "fourth_percent": 0, "nitrogen": 56}, "nominal_atomic_percent": {"Al": 2.01, "B": 5.22, "N": 33.53, "O": 26.34, "Si": 32.9}, "method": "The learned potential PET-MAD-S 1.6 cooled 6 melts of about 99 atoms (starting temperature 4200 to 4300 K) at 120 K/ps, with its pressure corrected to DFT's, to 45% of their starting temperature, and then to 300 K in a few ps. r²SCAN+rVV10 then relaxed each glass's atoms and volume at 0 K. Springs kept the hot anions from pairing. So fast a quench leaves more disorder than a real glass has, and the composition may really crystallise or unmix. VASP then calculated the cells in r²SCAN+rVV10 at one k-point, without spin. A cell counts as relaxed if no force is over 0.15 eV/Å. A learned potential proposes how the ions follow a strain or a field, and directions in which it slides are pinned. That can leave one cell's modulus a fifth too high. The moduli are Voigt's averages, an upper bound. Neighbours are counted within 1.32 times the cation's usual distance to its three nearest anions, and their means are over the cations. The mean bond length averages each kind of bond's median. The formation energy is from the elements' crystals and molecules, whose runs had their own cutoff and k-meshes, with no correction. The electrons' responses are plain r²SCAN's. The spectrum is of independent electrons on a finer mesh, with the empty bands raised by HSE06's shift. Tauc's line is fitted where α is 30,000 to 200,000 per cm, and no gap is given where it ends well below the cells' lowest transitions. The index is at 633 nm, from ε∞ in a finite field, with that spectrum's dispersion.", "check_against_measurements": {"summary": "Against measurements on dense films and bulk glasses of oxides and oxynitrides, this method's mean error, and its root-mean-square error in a change, were: density 1% low and 5% (45 cases); Young's modulus 18% low and 21% (29 cases); index 1% high and 3% (34 cases); dielectric constant κ 3% low and 37% (76 cases); Tauc gap 13% low and 23% (31 cases, and 1 with no value). Over amorphous materials of all sorts, they were 1% high and 2% for 50 bond lengths, and 1% high and 13% for 53 coordination numbers. No formation energy or thermal conductivity was compared.", "properties": {"density": {"bar": "met", "least_change_taken_as_resolved": "12%"}, "Young's modulus": {"bar": "missed, with an error in a change of 21% (23% among films), against a bar of 11% and 64% for predicting no change", "least_change_taken_as_resolved": "26%"}, "refractive index": {"bar": "missed, with an error in a change of 4.1% among films, against a bar of 3.5% and 19% for predicting no change", "least_change_taken_as_resolved": "7%"}, "dielectric constant κ": {"bar": "missed, with an error in a change of 37% (45% among films), against a bar of 15% and 90% for predicting no change", "least_change_taken_as_resolved": "57%"}, "Tauc gap": {"bar": "missed, with an error in a change of 23%, against a bar of 9% and 39% for predicting no change", "least_change_taken_as_resolved": "26%"}, "mean bond length": {"bar": "missed, with an error in a change of 2.7% among films, against a bar of 2% and 22% for predicting no change", "least_change_taken_as_resolved": "4%"}, "mean coordination number": {"bar": "missed, with an error in a change of 13% (15% among films), against a bar of 10% and 69% for predicting no change", "least_change_taken_as_resolved": "17%"}}}, "caution": "Some of these results are doubtful; see the notes after them.", "density_g_per_cm3": {"mean": 2.714, "standard_error": 0.017, "cells": 6}, "youngs_modulus_gpa": {"mean": 166.609, "standard_error": 6.189, "cells": 6}, "refractive_index": {"mean": 1.804, "standard_error": 0.005, "cells": 4}, "static_dielectric_constant": {"mean": 6.333, "standard_error": 0.056, "cells": 4}, "tauc_gap_ev": {"mean": 4.709, "standard_error": 0.122, "cells": 4}, "mean_coordination": {"mean": 3.878, "standard_error": 0.016, "cells": 6}, "mean_bond_length_angstrom": {"mean": 1.681, "standard_error": 0.003, "cells": 6}, "formation_energy_ev_per_atom": {"mean": -1.766, "standard_error": 0.014, "cells": 6}, "reuss_lower_bound_on_youngs_modulus_gpa": 158.077, "neighbours": {"Al": {"N": {"number": 2.917, "median_distance_angstrom": 1.874}, "O": {"number": 1.25, "median_distance_angstrom": 1.876}}, "B": {"N": {"number": 1.935, "median_distance_angstrom": 1.446}, "O": {"number": 1.0, "median_distance_angstrom": 1.369}}, "N": {"Al": {"number": 0.176, "median_distance_angstrom": 1.874}, "B": {"number": 0.302, "median_distance_angstrom": 1.446}, "Si": {"number": 2.518, "median_distance_angstrom": 1.735}}, "O": {"Al": {"number": 0.096, "median_distance_angstrom": 1.876}, "B": {"number": 0.199, "median_distance_angstrom": 1.369}, "Si": {"number": 1.801, "median_distance_angstrom": 1.635}}, "Si": {"N": {"number": 2.569, "median_distance_angstrom": 1.735}, "O": {"number": 1.441, "median_distance_angstrom": 1.635}}}, "spectrum": {"note": "Near and below the gap it includes the defect states that so fast a quench leaves.", "photon_energy_ev": [3.7, 4.2, 4.7, 5.2, 5.7, 6.2, 6.7, 7.2, 7.7], "epsilon_2": [0.009, 0.019, 0.038, 0.127, 0.253, 0.448, 0.793, 1.085, 1.48]}, "notes_on_the_results": {"known_limit": "Over the 6 cells of amorphous Si₈₂B₁₃Al₅ oxynitride with 56% N, 3 of the 31 B atoms have only two neighbours. The learned potential's fast quench often leaves such atoms, so boron's coordination here, and the properties that depend on it, needn't be a real glass's.", "remarks": ["HSE06's highest filled and lowest empty levels at Γ, which may be a defect's, lie 3.76, 4.88, 3.53, 3.61 eV apart in the cells. It puts the six levels on each side of the gap 0.95 eV further apart, on average, than r²SCAN does.", "Tauc's line is fitted to the cells' mean r²SCAN spectrum of independent electrons, raised by that much, where α is 30,000 to 200,000 cm⁻¹. α first reaches 10,000 cm⁻¹ at 4.90 eV and 100,000 cm⁻¹ at 6.55 eV.", "The cells' own indices are 1.797, 1.803, 1.799, 1.818, and those cells' mean density is 2.737 g/cm³."]}, "run_times": ["melt and quench on the learned potential PET-MAD-S 1.6 (with VASP's single points, to correct its pressure), 6 runs (97 to 102 atoms): 5,010 to 5,530 s each on 4 vCPUs (AMD EPYC).", "r²SCAN+rVV10 relaxation in VASP, 6 runs (97 to 102 atoms): 261 to 1,954 s each on 16 vCPUs (AMD EPYC, Intel Xeon).", "r²SCAN response to a field in VASP, 4 runs (97 to 102 atoms): 513 to 1,349 s each on 16 vCPUs (AMD EPYC, Intel Xeon).", "r²SCAN+rVV10 force constants in VASP, 4 runs (97 to 102 atoms): 352 to 692 s each on 16 vCPUs (AMD EPYC, Intel Xeon).", "r²SCAN+rVV10 elastic constants in VASP, 6 runs (97 to 102 atoms): 485 to 932 s each on 16 vCPUs (AMD EPYC, Intel Xeon).", "HSE06 levels in VASP, 4 runs (97 to 102 atoms): 99 to 129 s each on 16 vCPUs (AMD EPYC, Intel Xeon).", "r²SCAN optical spectrum in VASP, 4 runs (97 to 102 atoms): 359 to 532 s each on 16 vCPUs (AMD EPYC, Intel Xeon)."]}